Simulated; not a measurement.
{"formula": "CuBSe2", "space_group": "Pna2_1", "property": "point defect", "of": {"defect": "Mg on Cu's site"}, "method": {"name": "r²SCAN supercell at one k-point, searched from several starting structures in PBEsol, corrected for its size, and set against HSE06's band edges", "program": "VASP 6.6.1, with our DFT code for the band edges and the permittivity, and pydefect 0.10.1 for the correction"}, "notes": ["Charges from +1 to −1 were calculated, in a supercell of 64 atoms whose images lie 11.3 Å apart. There, at one mean-value k-point, away from Γ, VASP relaxed eleven defect structures with PBEsol, and then, with r²SCAN, the best at each charge that the defect held. A relaxation stops, often at its first step in the second functional, once it is predicted to gain under 4 meV more in the first or 8 meV in the second, and that gain is counted. One that runs out of steps may have up to 50 meV left. The size correction (after Kumagai and Oba) uses a static permittivity of 9.3 to 9.8 by axis.", "This Mg has its usual valence at a charge of +1, so at −1 the last electrons may be trapped on the host's atoms beside it, or lie in its own 3s shell. Only the nearest neighbours are listed, so longer bonds may be left out. HSE06 often makes so wide a gap too narrow, by a few tenths of an eV or, in the widest, by over 2 eV, so levels may lie further from one edge or both than is given, and one just inside the true gap may be missed. The edges' error also passes into the formation energies of charged states, and of those with a shallow or localised carrier.", "The remaining notes are on the crystal's structure and ground state.", "r²SCAN puts Cu's and Ag's filled d levels too high, so such a compound's gap is typically 0.6 to 1.1 eV too narrow, and can close."], "caution": "Some of these results are doubtful; see the notes after them.", "values": {"host_band_gap_eV": 2.6, "stable_charges": [1, -1], "transition_levels": [{"charges": "+1/-1", "above_valence_band_eV": 2.01, "below_conduction_band_eV": 0.59}], "formation_energy_with_fermi_level_at_valence_band_top_eV": {"+1": 0.68, "0": 3.07, "-1": 4.71}, "formation_energy_with_fermi_level_in_mid_gap_eV": 1.98, "growth_for_these_energies": {"favours_the_defect": "most", "chemical_potentials_from_elements_at_0_K_eV": {"Mg": -2.63, "Cu": -0.13}, "in_equilibrium_with": ["the phases into which the crystal would decompose, in its place", "solid BSe from our own calculations", "solid Cu₃BSe₄ from Alexandria", "solid MgSe from the Materials Project"]}, "capture_of_a_carrier": {"charge_before": -1, "captures": "hole", "zero_phonon_line_eV": 1.64, "relaxation_energy_eV": 0.32, "mean_phonon_energy_meV": 32, "huang_rhys_factor": null, "classical_barrier_to_nonradiative_capture_eV": 1.36, "emission_peak_if_radiative_eV": 1.32, "emission_width_at_300_K_eV": 0.32}}, "structure": {"cell": {"a": 6.137, "b": 7.381, "c": 5.986}, "sites": [["Cu", "4a", 0.0876, 0.1257, 0], ["B", "4a", 0.0647, 0.6266, 0.0084], ["Se", "4a", 0.0577, 0.6044, 0.6558], ["Se", "4a", 0.1072, 0.144, 0.607]], "relaxed_in": "r²SCAN", "starting_structure": "a calculated one from the Alexandria database"}, "ground_state": {"method": "r²SCAN", "program": "our DFT code", "energy_above_hull_meV_per_atom": 44, "magnetic_order": "none"}, "notes_on_the_results": {"notes": ["Aligned by the mean electrostatic potential, HSE06's valence-band top lies 0.55 eV below r²SCAN's, and its conduction-band bottom 0.19 eV above r²SCAN's, whose gap is 1.86 eV with the supercell's settings. Unless it is said below, a deep level stays put while those edges move, so its depth changes by that edge's shift.", "The level (+1/−1) takes more than one electron at once (negative U), and there the charge 0 lies 0.37 eV higher.", "At a charge of +1, it has 4 Se at 2.51 Å, where Cu had 4 Se at 2.36 to 2.41 Å. At a charge of −1, it has 4 Se at 2.44 to 2.56 Å, where Cu had 4 Se at 2.36 to 2.41 Å, and one B atom has moved 1.2 Å away from the defect's site.", "These energies put the crystal 44 meV per atom above its competing phases of other formulas, so it is taken as level with them, which narrows the chemical potentials' range or fixes them.", "At a charge of −1 the defect can capture a hole from the valence-band top, which frees 1.64 eV. The atoms then move, by 8.7 amu^½ Å in mass-weighted distance, and give 0.32 eV to phonons, so the emission peaks at 1.32 eV. By the forces that set off that motion, the phonons' mean energy is 32 meV, and so the Huang–Rhys factor is 9.9. That makes the band 0.24 eV wide at half its height in the cold, and 0.32 eV at 300 K. The two states' parabolas cross 1.4 eV up, which is the classical barrier to capture without light. Any error in HSE06's gap passes into these energies. This capture is at the level (0/−1), 1.64 eV above the valence-band top and 0.97 eV below the conduction-band bottom. That isn't among the levels above, since the state at a charge of 0 misses being stable by 0.37 eV where it comes nearest. In that state, with one unpaired electron and 47% of the atoms' spin on four B, it has 4 Se at 2.47 to 2.51 Å, where Cu had 4 Se at 2.36 to 2.41 Å. Stiff modes rule the phonons' mean energy, and far softer ones the atoms' motion, so that Huang–Rhys factor can't be trusted. In our tests in GaN, this method's emission peaks were 0.15 to 0.9 eV too low.", "At a charge of −1 the extra electrons spread widely from each of the search's usual starting structures that settled in PBEsol, whose conduction band lies too low. So four distorted starting structures were relaxed again at a k-point where that band lies 0.38 eV higher. The lowest structure that kept those electrons localised was relaxed in r²SCAN at the usual k-point, and kept them there too.", "These further numbers aren't settled. At a charge of 0 the search for a trapped electron found one that is bound by 0.38 eV, but only 21% of it lies on its leading atom. The distortion that traps the electron costs 0.57 eV, so that its light would peak at 1.66 eV.", "Another form of this crystal is 2 meV per atom lower, so this one may be unstable to a distortion that this supercell can't hold."], "on_the_method": {"known_error": "Twenty donors' levels were 0.15 eV from measured ones on average, but the seven deeper than 0.1 eV were 0.4 off and the worst 1.4; formation energies were 0.5 eV off for Schottky and Frenkel pairs, nearly all in halides, and a like calculation of neutral oxygen vacancies was 0.8 eV off."}}, "run_times": {"this_property": ["Our DFT code, r²SCAN single point (16 atoms, 36 k-points): 13 s on 4 vCPUs (AMD EPYC).", "Our DFT code, HSE06 single point with band energies (16 atoms, 32 k-points, bands at 4 k-points): 2.3 min on 16 vCPUs (AMD EPYC).", "Our DFT code, r²SCAN single point with band energies (16 atoms, 64 k-points, bands at 4 k-points): 21 s on 4 vCPUs (AMD EPYC).", "Our DFT code, r²SCAN DFPT Γ-point phonons, permittivity and Born charges with their ground state (16 atoms, 72 k-points, further k-points of its own for the field's response): 2.1 min on 16 vCPUs (AMD EPYC).", "pydefect, finite-size charge corrections, 15 runs: 2 to 3 s each on 4 vCPUs (AMD EPYC), summing to 31 s.", "Its runs, timed or not, include those on the perfect crystal, and any on an element, but not those behind its hull of competing phases."]}}